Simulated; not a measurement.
{"formula": "Rb2C6O4Br2·2H2O", "space_group": "P2_1/c", "property": "infrared spectrum", "method": {"name": "r²SCAN+rVV10, from the harmonic vibrations at Γ and the Born charges, with the response to a field in r²SCAN", "program": "dft", "known_error": "In our tests of r²SCAN on 200 measured infrared and Raman lines of 41 crystals, half of the frequencies were within 1.6% and nine in ten within 7%, soft ones worst, but no intensity was compared with a measurement."}, "notes": ["By symmetry, the optical modes are 30Ag + 30Bg, seen in Raman spectra alone; and 29Au + 28Bu, seen in infrared spectra alone.", "Only a few kinds of bond are examined in naming a mode's motion, so it may also stretch others.", "The lines are at their harmonic, transverse frequencies. Stability away from Γ wasn't calculated. Intensities are areas, averaged over directions and for a mole of the formula as it's written. A relative one has the largest as 100, and is null where symmetry forbids the line. Brackets give the direction of the field that is absorbed. Only the main shares of the kinetic energy are given.", "Harmonic stretches of bonds to H lie several per cent above the real ones.", "The remaining notes are on the crystal's structure and ground state.", "The gap in r²SCAN+rVV10 is typically 20 to 30% too narrow, by our tests."], "caution": "Some of these results are doubtful; see the notes after them.", "structure": {"cell": {"a": 3.899, "b": 9.417, "c": 15.184, "beta": 100.51}, "sites": [["Rb", "4e", 0.1274, 0.1624, 0.2989], ["H", "4e", 0.4936, 0.0715, 0.7547], ["H", "4e", 0.4042, 0.1436, 0.6615], ["C", "4e", 0.3748, 0.643, 0.4956], ["C", "4e", 0.3737, 0.5667, 0.5744], ["C", "4e", 0.4899, 0.5877, 0.4202], ["O", "4e", 0.2721, 0.6147, 0.6423], ["O", "4e", 0.344, 0.0629, 0.6954], ["O", "4e", 0.4904, 0.6524, 0.3487], ["Br", "4e", 0.2231, 0.6649, 0.9915]], "relaxed_in": "r²SCAN+rVV10", "starting_structure": "a measured one from the Crystallography Open Database"}, "values": {"infrared_active_lines": 57, "strongest_line_cm-1": 1548, "its_intensity_km_per_mol": 4424, "total_intensity_km_per_mol": 13452, "highest_polar_longitudinal_frequency_cm-1": 3645, "lines": [{"frequency_cm-1": 33, "symmetry": "Ag", "relative_intensity": null, "raman_active": true, "kinetic_energy": "Rb 53%, Br 29%"}, {"frequency_cm-1": 36, "symmetry": "Bg", "relative_intensity": null, "raman_active": true, "kinetic_energy": "Rb 57%, O 26%"}, {"frequency_cm-1": 37, "symmetry": "Bu (⊥ b)", "relative_intensity": 0, "raman_active": false, "kinetic_energy": "Br 48%, O 21%, C 19%"}, {"frequency_cm-1": 42, "symmetry": "Au (∥ b)", "relative_intensity": 0, "raman_active": false, "kinetic_energy": "Br 65%, Rb 16%"}, {"frequency_cm-1": 42, "symmetry": "Ag", "relative_intensity": null, "raman_active": true, "kinetic_energy": "Br 84%"}, {"frequency_cm-1": 45, "symmetry": "Bg", "relative_intensity": null, "raman_active": true, "kinetic_energy": "Br 76%"}, {"frequency_cm-1": 57, "symmetry": "Au (∥ b)", "relative_intensity": 0, "raman_active": false, "kinetic_energy": "Rb 71%"}, {"frequency_cm-1": 57, "symmetry": "Bg", "relative_intensity": null, "raman_active": true, "kinetic_energy": "Br 69%, O 21%"}, {"frequency_cm-1": 63, "symmetry": "Ag", "relative_intensity": null, "raman_active": true, "kinetic_energy": "Rb 69%, Br 18%"}, {"frequency_cm-1": 64, "symmetry": "Bu (⊥ b)", "relative_intensity": 0, "raman_active": false, "kinetic_energy": "Br 50%, Rb 41%"}, {"frequency_cm-1": 66, "symmetry": "Ag", "relative_intensity": null, "raman_active": true, "kinetic_energy": "Rb 60%, Br 28%"}, {"frequency_cm-1": 68, "symmetry": "Au (∥ b)", "relative_intensity": 0, "raman_active": false, "kinetic_energy": "Rb 60%, Br 25%"}, {"frequency_cm-1": 73, "symmetry": "Au (∥ b)", "relative_intensity": 0, "raman_active": false, "kinetic_energy": "Br 48%, O 20%, Rb 19%"}, {"frequency_cm-1": 77, "symmetry": "Bg", "relative_intensity": null, "raman_active": true, "kinetic_energy": "Rb 82%"}, {"frequency_cm-1": 79, "symmetry": "Ag", "relative_intensity": null, "raman_active": true, "kinetic_energy": "Rb 78%"}, {"frequency_cm-1": 82, "symmetry": "Bu (⊥ b)", "relative_intensity": 1, "raman_active": false, "kinetic_energy": "Rb 71%"}, {"frequency_cm-1": 83, "symmetry": "Bg", "relative_intensity": null, "raman_active": true, "kinetic_energy": "Rb 74%"}, {"frequency_cm-1": 84, "symmetry": "Au (∥ b)", "relative_intensity": 0, "raman_active": false, "kinetic_energy": "Rb 57%, Br 19%, O 18%"}, {"frequency_cm-1": 91, "symmetry": "Bu (⊥ b)", "relative_intensity": 0, "raman_active": false, "kinetic_energy": "Rb 45%, Br 28%, O 19%"}, {"frequency_cm-1": 92, "symmetry": "Ag", "relative_intensity": null, "raman_active": true, "kinetic_energy": "O 82%", "motion": "turns C₆O₄ groups"}, {"frequency_cm-1": 93, "symmetry": "Au (∥ b)", "relative_intensity": 0, "raman_active": false, "kinetic_energy": "O 39%, C 30%, Br 19%", "motion": "shifts C₆O₄ groups"}, {"frequency_cm-1": 95, "symmetry": "Bu (⊥ b)", "relative_intensity": 0, "raman_active": false, "kinetic_energy": "O 35%, Rb 32%, C 23%"}, {"frequency_cm-1": 111, "symmetry": "Bg", "relative_intensity": null, "raman_active": true, "kinetic_energy": "O 51%, Rb 37%"}, {"frequency_cm-1": 125, "symmetry": "Au (∥ b)", "relative_intensity": 0, "raman_active": false, "kinetic_energy": "O 75%", "motion": "bends C₆O₄ groups"}, {"frequency_cm-1": 130, "symmetry": "Ag", "relative_intensity": null, "raman_active": true, "kinetic_energy": "O 78%, Rb 19%", "motion": "shifts H₂O groups"}, {"frequency_cm-1": 130, "symmetry": "Au (∥ b)", "relative_intensity": 0, "raman_active": false, "kinetic_energy": "O 84%", "motion": "shifts H₂O groups"}, {"frequency_cm-1": 134, "symmetry": "Bu (⊥ b)", "relative_intensity": 0, "raman_active": false, "kinetic_energy": "O 74%"}, {"frequency_cm-1": 138, "symmetry": "Bg", "relative_intensity": null, "raman_active": true, "kinetic_energy": "O 73%, Rb 23%", "motion": "shifts H₂O groups"}, {"frequency_cm-1": 139, "symmetry": "Bu (⊥ b)", "relative_intensity": 0, "raman_active": false, "kinetic_energy": "O 83%"}, {"frequency_cm-1": 142, "symmetry": "Ag", "relative_intensity": null, "raman_active": true, "kinetic_energy": "O 87%"}, {"frequency_cm-1": 154, "symmetry": "Bg", "relative_intensity": null, "raman_active": true, "kinetic_energy": "O 89%", "motion": "turns C₆O₄ groups"}, {"frequency_cm-1": 155, "symmetry": "Bu (⊥ b)", "relative_intensity": 0, "raman_active": false, "kinetic_energy": "Br 39%, O 36%, C 21%"}, {"frequency_cm-1": 160, "symmetry": "Au (∥ b)", "relative_intensity": 0, "raman_active": false, "kinetic_energy": "O 43%, Br 27%, C 26%"}, {"frequency_cm-1": 189, "symmetry": "Au (∥ b)", "relative_intensity": 0, "raman_active": false, "kinetic_energy": "C 48%, O 46%", "motion": "bends C₆O₄ groups"}, {"frequency_cm-1": 190, "symmetry": "Bu (⊥ b)", "relative_intensity": 0, "raman_active": false, "kinetic_energy": "C 48%, O 46%", "motion": "bends C₆O₄ groups"}, {"frequency_cm-1": 190, "symmetry": "Ag", "relative_intensity": null, "raman_active": true, "kinetic_energy": "O 57%, Br 29%"}, {"frequency_cm-1": 193, "symmetry": "Bg", "relative_intensity": null, "raman_active": true, "kinetic_energy": "O 70%, Br 16%"}, {"frequency_cm-1": 199, "symmetry": "Bg", "relative_intensity": null, "raman_active": true, "kinetic_energy": "Br 90%"}, {"frequency_cm-1": 200, "symmetry": "Ag", "relative_intensity": null, "raman_active": true, "kinetic_energy": "Br 79%"}, {"frequency_cm-1": 209, "symmetry": "Ag", "relative_intensity": null, "raman_active": true, "kinetic_energy": "O 82%", "motion": "shifts H₂O groups"}, {"frequency_cm-1": 210, "symmetry": "Bg", "relative_intensity": null, "raman_active": true, "kinetic_energy": "O 81%", "motion": "shifts H₂O groups"}, {"frequency_cm-1": 216, "symmetry": "Au (∥ b)", "relative_intensity": 0, "raman_active": false, "kinetic_energy": "O 78%", "motion": "shifts H₂O groups"}, {"frequency_cm-1": 218, "symmetry": "Bu (⊥ b)", "relative_intensity": 0, "raman_active": false, "kinetic_energy": "O 78%", "motion": "shifts H₂O groups"}, {"frequency_cm-1": 255, "symmetry": "Bg", "relative_intensity": null, "raman_active": true, "kinetic_energy": "C 48%, O 45%"}, {"frequency_cm-1": 256, "symmetry": "Ag", "relative_intensity": null, "raman_active": true, "kinetic_energy": "C 73%, O 22%"}, {"frequency_cm-1": 256, "symmetry": "Au (∥ b)", "relative_intensity": 0, "raman_active": false, "kinetic_energy": "O 74%"}, {"frequency_cm-1": 258, "symmetry": "Bu (⊥ b)", "relative_intensity": 2, "raman_active": false, "kinetic_energy": "O 79%"}, {"frequency_cm-1": 263, "symmetry": "Bg", "relative_intensity": null, "raman_active": true, "kinetic_energy": "C 56%, O 39%", "motion": "bends C₆O₄ groups"}, {"frequency_cm-1": 270, "symmetry": "Ag", "relative_intensity": null, "raman_active": true, "kinetic_energy": "O 63%, C 31%"}, {"frequency_cm-1": 308, "symmetry": "Bu (⊥ b)", "relative_intensity": 0, "raman_active": false, "kinetic_energy": "O 59%, Br 30%"}, {"frequency_cm-1": 313, "symmetry": "Au (∥ b)", "relative_intensity": 0, "raman_active": false, "kinetic_energy": "O 60%, Br 27%"}, {"frequency_cm-1": 390, "symmetry": "Ag", "relative_intensity": null, "raman_active": true, "kinetic_energy": "O 58%, C 37%", "motion": "bends C₆O₄ groups"}, {"frequency_cm-1": 400, "symmetry": "Bg", "relative_intensity": null, "raman_active": true, "kinetic_energy": "O 59%, C 39%", "motion": "bends C₆O₄ groups"}, {"frequency_cm-1": 405, "symmetry": "Ag", "relative_intensity": null, "raman_active": true, "kinetic_energy": "O 87%", "motion": "bends C₆O₄ groups"}, {"frequency_cm-1": 406, "symmetry": "Au (∥ b)", "relative_intensity": 0, "raman_active": false, "kinetic_energy": "O 90%", "motion": "bends C₆O₄ groups"}, {"frequency_cm-1": 411, "symmetry": "Bu (⊥ b)", "relative_intensity": 1, "raman_active": false, "kinetic_energy": "O 90%", "motion": "bends C₆O₄ groups"}, {"frequency_cm-1": 414, "symmetry": "Bg", "relative_intensity": null, "raman_active": true, "kinetic_energy": "O 87%", "motion": "bends C₆O₄ groups"}, {"frequency_cm-1": 524, "symmetry": "Ag", "relative_intensity": null, "raman_active": true, "kinetic_energy": "C 56%, H 30%", "motion": "bends C₆O₄ groups"}, {"frequency_cm-1": 527, "symmetry": "Bu (⊥ b)", "relative_intensity": 3, "raman_active": false, "kinetic_energy": "H 36%, O 33%, C 27%"}, {"frequency_cm-1": 533, "symmetry": "Bg", "relative_intensity": null, "raman_active": true, "kinetic_energy": "C 59%, H 21%, O 19%", "motion": "bends C₆O₄ groups"}, {"frequency_cm-1": 539, "symmetry": "Au (∥ b)", "relative_intensity": 1, "raman_active": false, "kinetic_energy": "O 53%, C 34%", "motion": "bends C₆O₄ groups"}, {"frequency_cm-1": 545, "symmetry": "Au (∥ b)", "relative_intensity": 0, "raman_active": false, "kinetic_energy": "H 68%, C 23%", "motion": "turns H₂O groups"}, {"frequency_cm-1": 546, "symmetry": "Bg", "relative_intensity": null, "raman_active": true, "kinetic_energy": "C 36%, O 35%, H 28%", "motion": "bends C₆O₄ groups"}, {"frequency_cm-1": 552, "symmetry": "Ag", "relative_intensity": null, "raman_active": true, "kinetic_energy": "O 44%, C 40%", "motion": "bends C₆O₄ groups"}, {"frequency_cm-1": 553, "symmetry": "Bu (⊥ b)", "relative_intensity": 3, "raman_active": false, "kinetic_energy": "C 49%, H 27%, O 22%", "motion": "bends C₆O₄ groups"}, {"frequency_cm-1": 564, "symmetry": "Au (∥ b)", "relative_intensity": 0, "raman_active": false, "kinetic_energy": "C 71%, H 19%", "motion": "bends C₆O₄ groups"}, {"frequency_cm-1": 566, "symmetry": "Bu (⊥ b)", "relative_intensity": 2, "raman_active": false, "kinetic_energy": "C 52%, H 32%, O 15%", "motion": "bends C₆O₄ groups"}, {"frequency_cm-1": 566, "symmetry": "Ag", "relative_intensity": null, "raman_active": true, "kinetic_energy": "H 48%, O 27%, C 25%"}, {"frequency_cm-1": 570, "symmetry": "Bg", "relative_intensity": null, "raman_active": true, "kinetic_energy": "H 45%, O 30%, C 24%"}, {"frequency_cm-1": 601, "symmetry": "Au (∥ b)", "relative_intensity": 3, "raman_active": false, "kinetic_energy": "H 95%", "motion": "turns H₂O groups"}, {"frequency_cm-1": 601, "symmetry": "Bu (⊥ b)", "relative_intensity": 4, "raman_active": false, "kinetic_energy": "H 94%", "motion": "turns H₂O groups"}, {"frequency_cm-1": 604, "symmetry": "Ag", "relative_intensity": null, "raman_active": true, "kinetic_energy": "H 95%", "motion": "turns H₂O groups"}, {"frequency_cm-1": 605, "symmetry": "Bg", "relative_intensity": null, "raman_active": true, "kinetic_energy": "H 96%", "motion": "turns H₂O groups"}, {"frequency_cm-1": 785, "symmetry": "Ag", "relative_intensity": null, "raman_active": true, "kinetic_energy": "C 81%, O 19%", "motion": "bends C₆O₄ groups"}, {"frequency_cm-1": 786, "symmetry": "Bg", "relative_intensity": null, "raman_active": true, "kinetic_energy": "C 81%, O 18%", "motion": "bends C₆O₄ groups"}, {"frequency_cm-1": 788, "symmetry": "Au (∥ b)", "relative_intensity": 0, "raman_active": false, "kinetic_energy": "C 90%", "motion": "bends C₆O₄ groups"}, {"frequency_cm-1": 788, "symmetry": "Bu (⊥ b)", "relative_intensity": 0, "raman_active": false, "kinetic_energy": "C 90%", "motion": "bends C₆O₄ groups"}, {"frequency_cm-1": 794, "symmetry": "Ag", "relative_intensity": null, "raman_active": true, "kinetic_energy": "C 92%", "motion": "bends C₆O₄ groups"}, {"frequency_cm-1": 794, "symmetry": "Bg", "relative_intensity": null, "raman_active": true, "kinetic_energy": "C 92%", "motion": "bends C₆O₄ groups"}, {"frequency_cm-1": 795, "symmetry": "Au (∥ b)", "relative_intensity": 8, "raman_active": false, "kinetic_energy": "C 65%, O 32%", "motion": "bends C₆O₄ groups"}, {"frequency_cm-1": 798, "symmetry": "Bu (⊥ b)", "relative_intensity": 0, "raman_active": false, "kinetic_energy": "C 66%, O 32%", "motion": "bends C₆O₄ groups"}, {"frequency_cm-1": 811, "symmetry": "Ag", "relative_intensity": null, "raman_active": true, "kinetic_energy": "C 87%", "motion": "stretches C–C"}, {"frequency_cm-1": 812, "symmetry": "Bg", "relative_intensity": null, "raman_active": true, "kinetic_energy": "C 88%", "motion": "stretches C–C"}, {"frequency_cm-1": 832, "symmetry": "Ag", "relative_intensity": null, "raman_active": true, "kinetic_energy": "H 96%", "motion": "turns H₂O groups"}, {"frequency_cm-1": 835, "symmetry": "Au (∥ b)", "relative_intensity": 1, "raman_active": false, "kinetic_energy": "H 97%", "motion": "turns H₂O groups"}, {"frequency_cm-1": 843, "symmetry": "Bg", "relative_intensity": null, "raman_active": true, "kinetic_energy": "H 97%", "motion": "turns H₂O groups"}, {"frequency_cm-1": 843, "symmetry": "Bu (⊥ b)", "relative_intensity": 7, "raman_active": false, "kinetic_energy": "H 97%", "motion": "turns H₂O groups"}, {"frequency_cm-1": 967, "symmetry": "Bu (⊥ b)", "relative_intensity": 0, "raman_active": false, "kinetic_energy": "C 85%", "motion": "stretches C–C"}, {"frequency_cm-1": 967, "symmetry": "Au (∥ b)", "relative_intensity": 0, "raman_active": false, "kinetic_energy": "C 85%", "motion": "stretches C–C"}, {"frequency_cm-1": 1271, "symmetry": "Au (∥ b)", "relative_intensity": 0, "raman_active": false, "kinetic_energy": "C 91%", "motion": "stretches C–C"}, {"frequency_cm-1": 1273, "symmetry": "Bu (⊥ b)", "relative_intensity": 0, "raman_active": false, "kinetic_energy": "C 91%", "motion": "stretches C–C"}, {"frequency_cm-1": 1293, "symmetry": "Ag", "relative_intensity": null, "raman_active": true, "kinetic_energy": "C 98%", "motion": "stretches C–C"}, {"frequency_cm-1": 1296, "symmetry": "Bg", "relative_intensity": null, "raman_active": true, "kinetic_energy": "C 98%", "motion": "stretches C–C"}, {"frequency_cm-1": 1368, "symmetry": "Bu (⊥ b)", "relative_intensity": 3, "raman_active": false, "kinetic_energy": "C 80%, O 20%", "motion": "stretches C–C antisymmetrically"}, {"frequency_cm-1": 1370, "symmetry": "Au (∥ b)", "relative_intensity": 0, "raman_active": false, "kinetic_energy": "C 81%, O 19%", "motion": "stretches C–C antisymmetrically"}, {"frequency_cm-1": 1384, "symmetry": "Ag", "relative_intensity": null, "raman_active": true, "kinetic_energy": "C 71%, O 29%", "motion": "stretches C–C"}, {"frequency_cm-1": 1385, "symmetry": "Bg", "relative_intensity": null, "raman_active": true, "kinetic_energy": "C 71%, O 29%", "motion": "stretches C–C"}, {"frequency_cm-1": 1548, "symmetry": "Bu (⊥ b)", "relative_intensity": 100, "raman_active": false, "kinetic_energy": "C 75%, O 20%", "motion": "stretches C–O"}, {"frequency_cm-1": 1554, "symmetry": "Ag", "relative_intensity": null, "raman_active": true, "kinetic_energy": "C 85%", "motion": "stretches C–O"}, {"frequency_cm-1": 1565, "symmetry": "Bg", "relative_intensity": null, "raman_active": true, "kinetic_energy": "C 77%", "motion": "stretches C–O"}, {"frequency_cm-1": 1611, "symmetry": "Au (∥ b)", "relative_intensity": 0, "raman_active": false, "kinetic_energy": "C 74%, O 22%", "motion": "stretches C–O"}, {"frequency_cm-1": 1627, "symmetry": "Bg", "relative_intensity": null, "raman_active": true, "kinetic_energy": "C 55%, O 28%, H 17%", "motion": "stretches C–O"}, {"frequency_cm-1": 1629, "symmetry": "Bu (⊥ b)", "relative_intensity": 1, "raman_active": false, "kinetic_energy": "C 53%, H 28%, O 19%", "motion": "stretches C–O"}, {"frequency_cm-1": 1632, "symmetry": "Ag", "relative_intensity": null, "raman_active": true, "kinetic_energy": "C 61%, O 30%", "motion": "stretches C–O"}, {"frequency_cm-1": 1636, "symmetry": "Au (∥ b)", "relative_intensity": 3, "raman_active": false, "kinetic_energy": "C 63%, O 24%", "motion": "stretches C–O"}, {"frequency_cm-1": 1652, "symmetry": "Ag", "relative_intensity": null, "raman_active": true, "kinetic_energy": "H 85%", "motion": "bends H₂O groups"}, {"frequency_cm-1": 1656, "symmetry": "Au (∥ b)", "relative_intensity": 2, "raman_active": false, "kinetic_energy": "H 76%", "motion": "bends H₂O groups"}, {"frequency_cm-1": 1671, "symmetry": "Bg", "relative_intensity": null, "raman_active": true, "kinetic_energy": "H 68%, C 19%", "motion": "bends H₂O groups"}, {"frequency_cm-1": 1671, "symmetry": "Bu (⊥ b)", "relative_intensity": 3, "raman_active": false, "kinetic_energy": "H 61%, C 25%", "motion": "bends H₂O groups"}, {"frequency_cm-1": 3375, "symmetry": "Bu (⊥ b)", "relative_intensity": 92, "raman_active": false, "kinetic_energy": "H 94%", "motion": "stretches O–H"}, {"frequency_cm-1": 3377, "symmetry": "Ag", "relative_intensity": null, "raman_active": true, "kinetic_energy": "H 94%", "motion": "stretches O–H"}, {"frequency_cm-1": 3378, "symmetry": "Au (∥ b)", "relative_intensity": 0, "raman_active": false, "kinetic_energy": "H 94%", "motion": "stretches O–H"}, {"frequency_cm-1": 3406, "symmetry": "Bg", "relative_intensity": null, "raman_active": true, "kinetic_energy": "H 95%", "motion": "stretches O–H"}, {"frequency_cm-1": 3632, "symmetry": "Ag", "relative_intensity": null, "raman_active": true, "kinetic_energy": "H 94%", "motion": "stretches O–H"}, {"frequency_cm-1": 3633, "symmetry": "Bu (⊥ b)", "relative_intensity": 32, "raman_active": false, "kinetic_energy": "H 94%", "motion": "stretches O–H"}, {"frequency_cm-1": 3634, "symmetry": "Au (∥ b)", "relative_intensity": 22, "raman_active": false, "kinetic_energy": "H 94%", "motion": "stretches O–H"}, {"frequency_cm-1": 3644, "symmetry": "Bg", "relative_intensity": null, "raman_active": true, "kinetic_energy": "H 94%", "motion": "stretches O–H"}]}, "ground_state": {"method": "r²SCAN+rVV10", "program": "dft", "energy_above_hull_meV_per_atom": 250, "magnetic_order": "none"}, "notes_on_the_results": {"notes": ["The second strongest line, at 3375 cm⁻¹, is 92% as strong as the strongest, so a small error could make them change places.", "The Born charges, as means over directions and each element's atoms, are 1.37 for Rb, 0.63 for H, 0.59 for C, −1.35 for O and −0.34 for Br. A line's dipole needn't follow from the mean Born charges, since their principal values run from 1.12 to 1.75 for Rb, from 0.25 to 1.52 for H, from −1.80 to 2.64 for C, from −2.78 to −0.68 for O and from −0.88 to −0.06 for Br.", "The remaining notes are on the crystal's structure and ground state.", "Its volume ends 5% smaller than in the measured structure from which it began."]}, "run_times": {"this_property": ["r²SCAN+rVV10 finite-difference Γ-point phonons with their ground state (40 atoms, 36 k-points): 11 min on 16 vCPUs (Intel Xeon).", "r²SCAN DFPT permittivity and Born charges with their ground state (40 atoms, 36 k-points, further k-points of its own for the field's response): 52 s on 16 vCPUs (Intel Xeon).", "Together these used 3.1 vCPU-hours."]}}